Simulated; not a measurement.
{"series": "on α-cristobalite SiO₂(101) with 4.9 single silanols per nm²: first BCl₃ binds at O–H and loses Cl as HCl; then H₂O replaces the grafted group's Cl with OH, releasing HCl (twice); and in this step MMe₃ binds at the grafted group's O–H and loses Me as CH₄", "what_changes": "the central atom M", "about": "These values are gathered from the members' own records, and the series may have further members that aren't given here. A pair of members is compared in the methods that have both. The methods disagree on it if two put it in opposite orders, each by more than any stated margin, and it's otherwise too close to tell if one is within that margin. Signs are counted likewise. A percentage is null where the mean size is within the margin. Agreement between methods doesn't show that they're right.", "quantities": [{"quantity": "the barrier from the lowest earlier minimum on the surface to the saddle, in eV", "methods_and_checks": [{"for": ["Al (monomer)", "In"], "about": "Plane-wave PAW DFT on slabs in VASP 6.6.1, with no zero-point terms. A learned potential proposed the structures, r²SCAN+rVV10 converged them, and any other method is a single point on those. This sort of step missed our check against measurements. Against 4 measured apparent activation energies, of silanes with silica's OH and of water with Al–CH₃, with zero-point terms added, r²SCAN+rVV10 was off by 0.27 eV on average (31% of their mean size), and too low in 2. On the same structures the error was 0.26 eV (30%) in HSE06-D3(BJ), 0.28 eV (33%) in rev-vdW-DF2, 0.48 eV (56%) in RPBE. Of 5 differences over 0.3 eV between those cases, r²SCAN+rVV10 had the right sign in 3, and was off by 0.45 eV (55%) on average. One reference was measured in supercritical CO₂, and one is our slope through two measured rates. No barrier of a metal precursor, or on a nitride, was checked. As a rough test of energies, one molecule's ligand exchanges in r²SCAN+rVV10 released this share of a whole cycle's measured heat, which includes the film's condensation: 72% for Al₂O₃. These checks, and any counts of repeated searches, are from calculations in our DFT code, another code. On our DFT code's structures for 81 cases, VASP's barriers and energies differed from that code's by a mean 0.016 eV in r²SCAN+rVV10 (1.4% of their mean size), by 0.009 eV or less in HSE06-D3(BJ) and RPBE (under 1%), and by 0.031 eV in rev-vdW-DF2 (3%). In the 38 quickest of 64 cases that were repeated whole, r²SCAN+rVV10's values differed by a median 0.013 eV (1%). But three of those searches ended with another path or site, and had values up to fourfold, or 1.5 eV, apart. RPBE has no dispersion term, so can put a state that dispersion binds, as it does a large adsorbed molecule, far too high. The methods' agreement is therefore also counted without it."}, {"for": ["Ga"], "about": "Plane-wave PAW DFT on slabs in VASP 6.6.1, with no zero-point terms. A learned potential proposed the structures, r²SCAN+rVV10 converged them, and any other method is a single point on those. This sort of step missed our check against measurements. Against 4 measured apparent activation energies, of silanes with silica's OH and of water with Al–CH₃, with zero-point terms added, r²SCAN+rVV10 was off by 0.27 eV on average (31% of their mean size), and too low in 2. On the same structures the error was 0.26 eV (30%) in HSE06-D3(BJ), 0.28 eV (33%) in rev-vdW-DF2, 0.48 eV (56%) in RPBE. Of 5 differences over 0.3 eV between those cases, r²SCAN+rVV10 had the right sign in 3, and was off by 0.45 eV (55%) on average. One reference was measured in supercritical CO₂, and one is our slope through two measured rates. No barrier of a metal precursor, or on a nitride, was checked. As a rough test of energies, one molecule's ligand exchanges in r²SCAN+rVV10 released this share of a whole cycle's measured heat, which includes the film's condensation: 72% for Al₂O₃. These checks, and any counts of repeated searches, are from calculations in our DFT code, another code. On our DFT code's structures for 81 cases, VASP's barriers and energies differed from that code's by a mean 0.016 eV in r²SCAN+rVV10 (1.4% of their mean size), by 0.009 eV or less in HSE06-D3(BJ) and RPBE (under 1%), and by 0.031 eV in rev-vdW-DF2 (3%). In the 38 quickest of 64 cases that were repeated whole, r²SCAN+rVV10's values differed by a median 0.013 eV (1%). But three of those searches ended with another path or site, and had values up to fourfold, or 1.5 eV, apart. RPBE has no dispersion term, so can put a state that dispersion binds, as it does a large adsorbed molecule, far too high. The methods' agreement is therefore also counted without it. A value “on a cluster” is a hybrid's on the slab, corrected to the named method on a cluster that is cut from it, and so isn't independent of that hybrid's."}], "members": [{"member": "Al (monomer)", "note": "Its own record lists a doubt.", "r²SCAN+rVV10": 0.6, "HSE06-D3(BJ)": 0.71, "rev-vdW-DF2": 0.5, "RPBE": 0.36}, {"member": "Ga", "r²SCAN+rVV10": 0.95, "CCSD(T) on a cluster": 1.19, "HSE06-D3(BJ)": 1.08, "rev-vdW-DF2": 0.88, "RPBE": 0.65, "ωB97M-V on a cluster": 1.14}, {"member": "In", "note": "Its own record lists a doubt.", "r²SCAN+rVV10": 0.66, "HSE06-D3(BJ)": 0.74, "rev-vdW-DF2": 0.6, "RPBE": 0.64}], "agreement": {"margin": 0.03, "all methods but RPBE and CCSD(T) on a cluster and ωB97M-V on a cluster": {"on_each_member's_sign": {"agree": 3, "disagree": 0}, "on_each_pair's_order": {"agree": 2, "disagree": 0, "too_close_to_tell": 1}}, "all methods": {"on_each_member's_sign": {"agree": 3, "disagree": 0}, "on_each_pair's_order": {"agree": 1, "disagree": 0, "too_close_to_tell": 2}}, "HSE06-D3(BJ) against r²SCAN+rVV10": {"on_each_member's_sign": {"agree": 3, "disagree": 0}, "on_each_pair's_order": {"agree": 2, "disagree": 0, "too_close_to_tell": 1}, "mean_difference": 0.107, "mean_absolute_difference_as_percent_of_the_mean_size": 14.5, "mean_absolute_difference_in_changes_between_members_as_percent_of_their_mean_size": 14.3}, "rev-vdW-DF2 against r²SCAN+rVV10": {"on_each_member's_sign": {"agree": 3, "disagree": 0}, "on_each_pair's_order": {"agree": 3, "disagree": 0}, "mean_difference": -0.0767, "mean_absolute_difference_as_percent_of_the_mean_size": 10.4, "mean_absolute_difference_in_changes_between_members_as_percent_of_their_mean_size": 11.4}, "RPBE against r²SCAN+rVV10": {"on_each_member's_sign": {"agree": 3, "disagree": 0}, "on_each_pair's_order": {"agree": 2, "disagree": 0, "too_close_to_tell": 1}, "mean_difference": -0.187, "mean_absolute_difference_as_percent_of_the_mean_size": 25.3, "mean_absolute_difference_in_changes_between_members_as_percent_of_their_mean_size": 80.0}}}, {"quantity": "the largest rise on the whole way from the reactants to the products, any desorption included, in eV", "methods_and_checks": [{"for": ["Al (monomer)", "In"], "about": "Plane-wave PAW DFT on slabs in VASP 6.6.1, with no zero-point terms. A learned potential proposed the structures, r²SCAN+rVV10 converged them, and any other method is a single point on those. This sort of step missed our check against measurements. Against 4 measured apparent activation energies, of silanes with silica's OH and of water with Al–CH₃, with zero-point terms added, r²SCAN+rVV10 was off by 0.27 eV on average (31% of their mean size), and too low in 2. On the same structures the error was 0.26 eV (30%) in HSE06-D3(BJ), 0.28 eV (33%) in rev-vdW-DF2, 0.48 eV (56%) in RPBE. Of 5 differences over 0.3 eV between those cases, r²SCAN+rVV10 had the right sign in 3, and was off by 0.45 eV (55%) on average. One reference was measured in supercritical CO₂, and one is our slope through two measured rates. No barrier of a metal precursor, or on a nitride, was checked. As a rough test of energies, one molecule's ligand exchanges in r²SCAN+rVV10 released this share of a whole cycle's measured heat, which includes the film's condensation: 72% for Al₂O₃. These checks, and any counts of repeated searches, are from calculations in our DFT code, another code. On our DFT code's structures for 81 cases, VASP's barriers and energies differed from that code's by a mean 0.016 eV in r²SCAN+rVV10 (1.4% of their mean size), by 0.009 eV or less in HSE06-D3(BJ) and RPBE (under 1%), and by 0.031 eV in rev-vdW-DF2 (3%). In the 38 quickest of 64 cases that were repeated whole, r²SCAN+rVV10's values differed by a median 0.013 eV (1%). But three of those searches ended with another path or site, and had values up to fourfold, or 1.5 eV, apart. RPBE has no dispersion term, so can put a state that dispersion binds, as it does a large adsorbed molecule, far too high. The methods' agreement is therefore also counted without it."}, {"for": ["Ga"], "about": "Plane-wave PAW DFT on slabs in VASP 6.6.1, with no zero-point terms. A learned potential proposed the structures, r²SCAN+rVV10 converged them, and any other method is a single point on those. This sort of step missed our check against measurements. Against 4 measured apparent activation energies, of silanes with silica's OH and of water with Al–CH₃, with zero-point terms added, r²SCAN+rVV10 was off by 0.27 eV on average (31% of their mean size), and too low in 2. On the same structures the error was 0.26 eV (30%) in HSE06-D3(BJ), 0.28 eV (33%) in rev-vdW-DF2, 0.48 eV (56%) in RPBE. Of 5 differences over 0.3 eV between those cases, r²SCAN+rVV10 had the right sign in 3, and was off by 0.45 eV (55%) on average. One reference was measured in supercritical CO₂, and one is our slope through two measured rates. No barrier of a metal precursor, or on a nitride, was checked. As a rough test of energies, one molecule's ligand exchanges in r²SCAN+rVV10 released this share of a whole cycle's measured heat, which includes the film's condensation: 72% for Al₂O₃. These checks, and any counts of repeated searches, are from calculations in our DFT code, another code. On our DFT code's structures for 81 cases, VASP's barriers and energies differed from that code's by a mean 0.016 eV in r²SCAN+rVV10 (1.4% of their mean size), by 0.009 eV or less in HSE06-D3(BJ) and RPBE (under 1%), and by 0.031 eV in rev-vdW-DF2 (3%). In the 38 quickest of 64 cases that were repeated whole, r²SCAN+rVV10's values differed by a median 0.013 eV (1%). But three of those searches ended with another path or site, and had values up to fourfold, or 1.5 eV, apart. RPBE has no dispersion term, so can put a state that dispersion binds, as it does a large adsorbed molecule, far too high. The methods' agreement is therefore also counted without it. A value “on a cluster” is a hybrid's on the slab, corrected to the named method on a cluster that is cut from it, and so isn't independent of that hybrid's."}], "members": [{"member": "Al (monomer)", "note": "Its own record lists a doubt.", "r²SCAN+rVV10": 0.6, "HSE06-D3(BJ)": 0.71, "rev-vdW-DF2": 0.5, "RPBE": 0.36}, {"member": "Ga", "r²SCAN+rVV10": 0.95, "CCSD(T) on a cluster": 1.19, "HSE06-D3(BJ)": 1.08, "rev-vdW-DF2": 0.88, "RPBE": 0.79, "ωB97M-V on a cluster": 1.14}, {"member": "In", "note": "Its own record lists a doubt.", "r²SCAN+rVV10": 0.66, "HSE06-D3(BJ)": 0.74, "rev-vdW-DF2": 0.6, "RPBE": 0.7}], "agreement": {"margin": 0.03, "all methods but RPBE and CCSD(T) on a cluster and ωB97M-V on a cluster": {"on_each_member's_sign": {"agree": 3, "disagree": 0}, "on_each_pair's_order": {"agree": 2, "disagree": 0, "too_close_to_tell": 1}}, "all methods": {"on_each_member's_sign": {"agree": 3, "disagree": 0}, "on_each_pair's_order": {"agree": 2, "disagree": 0, "too_close_to_tell": 1}}, "HSE06-D3(BJ) against r²SCAN+rVV10": {"on_each_member's_sign": {"agree": 3, "disagree": 0}, "on_each_pair's_order": {"agree": 2, "disagree": 0, "too_close_to_tell": 1}, "mean_difference": 0.107, "mean_absolute_difference_as_percent_of_the_mean_size": 14.5, "mean_absolute_difference_in_changes_between_members_as_percent_of_their_mean_size": 14.3}, "rev-vdW-DF2 against r²SCAN+rVV10": {"on_each_member's_sign": {"agree": 3, "disagree": 0}, "on_each_pair's_order": {"agree": 3, "disagree": 0}, "mean_difference": -0.0767, "mean_absolute_difference_as_percent_of_the_mean_size": 10.4, "mean_absolute_difference_in_changes_between_members_as_percent_of_their_mean_size": 11.4}, "RPBE against r²SCAN+rVV10": {"on_each_member's_sign": {"agree": 3, "disagree": 0}, "on_each_pair's_order": {"agree": 3, "disagree": 0}, "mean_difference": -0.12, "mean_absolute_difference_as_percent_of_the_mean_size": 19.9, "mean_absolute_difference_in_changes_between_members_as_percent_of_their_mean_size": 80.0}}}, {"quantity": "the saddle's energy from the gas, in eV", "methods_and_checks": [{"for": ["Al (monomer)", "In"], "about": "Plane-wave PAW DFT on slabs in VASP 6.6.1, with no zero-point terms. A learned potential proposed the structures, r²SCAN+rVV10 converged them, and any other method is a single point on those. This sort of step missed our check against measurements. Against 4 measured apparent activation energies, of silanes with silica's OH and of water with Al–CH₃, with zero-point terms added, r²SCAN+rVV10 was off by 0.27 eV on average (31% of their mean size), and too low in 2. On the same structures the error was 0.26 eV (30%) in HSE06-D3(BJ), 0.28 eV (33%) in rev-vdW-DF2, 0.48 eV (56%) in RPBE. Of 5 differences over 0.3 eV between those cases, r²SCAN+rVV10 had the right sign in 3, and was off by 0.45 eV (55%) on average. One reference was measured in supercritical CO₂, and one is our slope through two measured rates. No barrier of a metal precursor, or on a nitride, was checked. As a rough test of energies, one molecule's ligand exchanges in r²SCAN+rVV10 released this share of a whole cycle's measured heat, which includes the film's condensation: 72% for Al₂O₃. These checks, and any counts of repeated searches, are from calculations in our DFT code, another code. On our DFT code's structures for 81 cases, VASP's barriers and energies differed from that code's by a mean 0.016 eV in r²SCAN+rVV10 (1.4% of their mean size), by 0.009 eV or less in HSE06-D3(BJ) and RPBE (under 1%), and by 0.031 eV in rev-vdW-DF2 (3%). In the 38 quickest of 64 cases that were repeated whole, r²SCAN+rVV10's values differed by a median 0.013 eV (1%). But three of those searches ended with another path or site, and had values up to fourfold, or 1.5 eV, apart. RPBE has no dispersion term, so can put a state that dispersion binds, as it does a large adsorbed molecule, far too high. The methods' agreement is therefore also counted without it."}, {"for": ["Ga"], "about": "Plane-wave PAW DFT on slabs in VASP 6.6.1, with no zero-point terms. A learned potential proposed the structures, r²SCAN+rVV10 converged them, and any other method is a single point on those. This sort of step missed our check against measurements. Against 4 measured apparent activation energies, of silanes with silica's OH and of water with Al–CH₃, with zero-point terms added, r²SCAN+rVV10 was off by 0.27 eV on average (31% of their mean size), and too low in 2. On the same structures the error was 0.26 eV (30%) in HSE06-D3(BJ), 0.28 eV (33%) in rev-vdW-DF2, 0.48 eV (56%) in RPBE. Of 5 differences over 0.3 eV between those cases, r²SCAN+rVV10 had the right sign in 3, and was off by 0.45 eV (55%) on average. One reference was measured in supercritical CO₂, and one is our slope through two measured rates. No barrier of a metal precursor, or on a nitride, was checked. As a rough test of energies, one molecule's ligand exchanges in r²SCAN+rVV10 released this share of a whole cycle's measured heat, which includes the film's condensation: 72% for Al₂O₃. These checks, and any counts of repeated searches, are from calculations in our DFT code, another code. On our DFT code's structures for 81 cases, VASP's barriers and energies differed from that code's by a mean 0.016 eV in r²SCAN+rVV10 (1.4% of their mean size), by 0.009 eV or less in HSE06-D3(BJ) and RPBE (under 1%), and by 0.031 eV in rev-vdW-DF2 (3%). In the 38 quickest of 64 cases that were repeated whole, r²SCAN+rVV10's values differed by a median 0.013 eV (1%). But three of those searches ended with another path or site, and had values up to fourfold, or 1.5 eV, apart. RPBE has no dispersion term, so can put a state that dispersion binds, as it does a large adsorbed molecule, far too high. The methods' agreement is therefore also counted without it. A value “on a cluster” is a hybrid's on the slab, corrected to the named method on a cluster that is cut from it, and so isn't independent of that hybrid's."}], "members": [{"member": "Al (monomer)", "note": "Its own record lists a doubt.", "r²SCAN+rVV10": -0.54, "HSE06-D3(BJ)": -0.4, "rev-vdW-DF2": -0.46, "RPBE": 0.18}, {"member": "Ga", "r²SCAN+rVV10": 0.09, "CCSD(T) on a cluster": 0.31, "HSE06-D3(BJ)": 0.24, "rev-vdW-DF2": 0.15, "RPBE": 0.79, "ωB97M-V on a cluster": 0.28}, {"member": "In", "note": "Its own record lists a doubt.", "r²SCAN+rVV10": -0.21, "HSE06-D3(BJ)": -0.14, "rev-vdW-DF2": -0.1, "RPBE": 0.7}], "agreement": {"margin": 0.03, "all methods but RPBE and CCSD(T) on a cluster and ωB97M-V on a cluster": {"on_each_member's_sign": {"agree": 3, "disagree": 0}, "on_each_pair's_order": {"agree": 3, "disagree": 0}}, "all methods": {"on_each_member's_sign": {"agree": 1, "disagree": 2}, "on_each_pair's_order": {"agree": 3, "disagree": 0}}, "HSE06-D3(BJ) against r²SCAN+rVV10": {"on_each_member's_sign": {"agree": 3, "disagree": 0}, "on_each_pair's_order": {"agree": 3, "disagree": 0}, "mean_difference": 0.12, "mean_absolute_difference_as_percent_of_the_mean_size": 42.9, "mean_absolute_difference_in_changes_between_members_as_percent_of_their_mean_size": 12.7}, "rev-vdW-DF2 against r²SCAN+rVV10": {"on_each_member's_sign": {"agree": 3, "disagree": 0}, "on_each_pair's_order": {"agree": 3, "disagree": 0}, "mean_difference": 0.0833, "mean_absolute_difference_as_percent_of_the_mean_size": 29.8, "mean_absolute_difference_in_changes_between_members_as_percent_of_their_mean_size": 7.9}, "RPBE against r²SCAN+rVV10": {"on_each_member's_sign": {"agree": 1, "disagree": 2}, "on_each_pair's_order": {"agree": 3, "disagree": 0}, "mean_difference": 0.777, "mean_absolute_difference_as_percent_of_the_mean_size": 277.4, "mean_absolute_difference_in_changes_between_members_as_percent_of_their_mean_size": 33.3}}}, {"quantity": "the adsorption energy, in eV", "methods_and_checks": [{"for": ["Al (monomer)", "In"], "about": "Plane-wave PAW DFT on slabs in VASP 6.6.1, with no zero-point terms. A learned potential proposed the structures, r²SCAN+rVV10 converged them, and any other method is a single point on those. This sort of step missed our check against measurements. Against 4 measured apparent activation energies, of silanes with silica's OH and of water with Al–CH₃, with zero-point terms added, r²SCAN+rVV10 was off by 0.27 eV on average (31% of their mean size), and too low in 2. On the same structures the error was 0.26 eV (30%) in HSE06-D3(BJ), 0.28 eV (33%) in rev-vdW-DF2, 0.48 eV (56%) in RPBE. Of 5 differences over 0.3 eV between those cases, r²SCAN+rVV10 had the right sign in 3, and was off by 0.45 eV (55%) on average. One reference was measured in supercritical CO₂, and one is our slope through two measured rates. No barrier of a metal precursor, or on a nitride, was checked. As a rough test of energies, one molecule's ligand exchanges in r²SCAN+rVV10 released this share of a whole cycle's measured heat, which includes the film's condensation: 72% for Al₂O₃. These checks, and any counts of repeated searches, are from calculations in our DFT code, another code. On our DFT code's structures for 81 cases, VASP's barriers and energies differed from that code's by a mean 0.016 eV in r²SCAN+rVV10 (1.4% of their mean size), by 0.009 eV or less in HSE06-D3(BJ) and RPBE (under 1%), and by 0.031 eV in rev-vdW-DF2 (3%). In the 38 quickest of 64 cases that were repeated whole, r²SCAN+rVV10's values differed by a median 0.013 eV (1%). But three of those searches ended with another path or site, and had values up to fourfold, or 1.5 eV, apart. RPBE has no dispersion term, so can put a state that dispersion binds, as it does a large adsorbed molecule, far too high. The methods' agreement is therefore also counted without it."}, {"for": ["Ga"], "about": "Plane-wave PAW DFT on slabs in VASP 6.6.1, with no zero-point terms. A learned potential proposed the structures, r²SCAN+rVV10 converged them, and any other method is a single point on those. This sort of step missed our check against measurements. Against 4 measured apparent activation energies, of silanes with silica's OH and of water with Al–CH₃, with zero-point terms added, r²SCAN+rVV10 was off by 0.27 eV on average (31% of their mean size), and too low in 2. On the same structures the error was 0.26 eV (30%) in HSE06-D3(BJ), 0.28 eV (33%) in rev-vdW-DF2, 0.48 eV (56%) in RPBE. Of 5 differences over 0.3 eV between those cases, r²SCAN+rVV10 had the right sign in 3, and was off by 0.45 eV (55%) on average. One reference was measured in supercritical CO₂, and one is our slope through two measured rates. No barrier of a metal precursor, or on a nitride, was checked. As a rough test of energies, one molecule's ligand exchanges in r²SCAN+rVV10 released this share of a whole cycle's measured heat, which includes the film's condensation: 72% for Al₂O₃. These checks, and any counts of repeated searches, are from calculations in our DFT code, another code. On our DFT code's structures for 81 cases, VASP's barriers and energies differed from that code's by a mean 0.016 eV in r²SCAN+rVV10 (1.4% of their mean size), by 0.009 eV or less in HSE06-D3(BJ) and RPBE (under 1%), and by 0.031 eV in rev-vdW-DF2 (3%). In the 38 quickest of 64 cases that were repeated whole, r²SCAN+rVV10's values differed by a median 0.013 eV (1%). But three of those searches ended with another path or site, and had values up to fourfold, or 1.5 eV, apart. RPBE has no dispersion term, so can put a state that dispersion binds, as it does a large adsorbed molecule, far too high. The methods' agreement is therefore also counted without it. A value “on a cluster” is a hybrid's on the slab, corrected to the named method on a cluster that is cut from it, and so isn't independent of that hybrid's."}], "members": [{"member": "Al (monomer)", "note": "Its own record lists a doubt.", "r²SCAN+rVV10": -1.14, "HSE06-D3(BJ)": -1.12, "rev-vdW-DF2": -0.96, "RPBE": -0.17}, {"member": "Ga", "r²SCAN+rVV10": -0.87, "CCSD(T) on a cluster": -0.88, "HSE06-D3(BJ)": -0.84, "rev-vdW-DF2": -0.72, "RPBE": 0.14, "ωB97M-V on a cluster": -0.86}, {"member": "In", "note": "Its own record lists a doubt.", "r²SCAN+rVV10": -0.87, "HSE06-D3(BJ)": -0.88, "rev-vdW-DF2": -0.69, "RPBE": 0.07}], "agreement": {"margin": 0.03, "all methods but RPBE and CCSD(T) on a cluster and ωB97M-V on a cluster": {"on_each_member's_sign": {"agree": 3, "disagree": 0}, "on_each_pair's_order": {"agree": 2, "disagree": 0, "too_close_to_tell": 1}}, "all methods": {"on_each_member's_sign": {"agree": 1, "disagree": 2}, "on_each_pair's_order": {"agree": 2, "disagree": 0, "too_close_to_tell": 1}}, "HSE06-D3(BJ) against r²SCAN+rVV10": {"on_each_member's_sign": {"agree": 3, "disagree": 0}, "on_each_pair's_order": {"agree": 2, "disagree": 0, "too_close_to_tell": 1}, "mean_difference": 0.0133, "mean_absolute_difference_as_percent_of_the_mean_size": 2.1, "mean_absolute_difference_in_changes_between_members_as_percent_of_their_mean_size": 14.8}, "rev-vdW-DF2 against r²SCAN+rVV10": {"on_each_member's_sign": {"agree": 3, "disagree": 0}, "on_each_pair's_order": {"agree": 2, "disagree": 0, "too_close_to_tell": 1}, "mean_difference": 0.17, "mean_absolute_difference_as_percent_of_the_mean_size": 17.7, "mean_absolute_difference_in_changes_between_members_as_percent_of_their_mean_size": 11.1}, "RPBE against r²SCAN+rVV10": {"on_each_member's_sign": {"agree": 1, "disagree": 2}, "on_each_pair's_order": {"agree": 2, "disagree": 0, "too_close_to_tell": 1}, "mean_difference": 0.973, "mean_absolute_difference_as_percent_of_the_mean_size": 101.4, "mean_absolute_difference_in_changes_between_members_as_percent_of_their_mean_size": 25.9}}}, {"quantity": "the reaction energy, in eV", "methods_and_checks": [{"for": ["Al (monomer)", "In"], "about": "Plane-wave PAW DFT on slabs in VASP 6.6.1, with no zero-point terms. A learned potential proposed the structures, r²SCAN+rVV10 converged them, and any other method is a single point on those. This sort of step missed our check against measurements. Against 4 measured apparent activation energies, of silanes with silica's OH and of water with Al–CH₃, with zero-point terms added, r²SCAN+rVV10 was off by 0.27 eV on average (31% of their mean size), and too low in 2. On the same structures the error was 0.26 eV (30%) in HSE06-D3(BJ), 0.28 eV (33%) in rev-vdW-DF2, 0.48 eV (56%) in RPBE. Of 5 differences over 0.3 eV between those cases, r²SCAN+rVV10 had the right sign in 3, and was off by 0.45 eV (55%) on average. One reference was measured in supercritical CO₂, and one is our slope through two measured rates. No barrier of a metal precursor, or on a nitride, was checked. As a rough test of energies, one molecule's ligand exchanges in r²SCAN+rVV10 released this share of a whole cycle's measured heat, which includes the film's condensation: 72% for Al₂O₃. These checks, and any counts of repeated searches, are from calculations in our DFT code, another code. On our DFT code's structures for 81 cases, VASP's barriers and energies differed from that code's by a mean 0.016 eV in r²SCAN+rVV10 (1.4% of their mean size), by 0.009 eV or less in HSE06-D3(BJ) and RPBE (under 1%), and by 0.031 eV in rev-vdW-DF2 (3%). In the 38 quickest of 64 cases that were repeated whole, r²SCAN+rVV10's values differed by a median 0.013 eV (1%). But three of those searches ended with another path or site, and had values up to fourfold, or 1.5 eV, apart. RPBE has no dispersion term, so can put a state that dispersion binds, as it does a large adsorbed molecule, far too high. The methods' agreement is therefore also counted without it."}, {"for": ["Ga"], "about": "Plane-wave PAW DFT on slabs in VASP 6.6.1, with no zero-point terms. A learned potential proposed the structures, r²SCAN+rVV10 converged them, and any other method is a single point on those. This sort of step missed our check against measurements. Against 4 measured apparent activation energies, of silanes with silica's OH and of water with Al–CH₃, with zero-point terms added, r²SCAN+rVV10 was off by 0.27 eV on average (31% of their mean size), and too low in 2. On the same structures the error was 0.26 eV (30%) in HSE06-D3(BJ), 0.28 eV (33%) in rev-vdW-DF2, 0.48 eV (56%) in RPBE. Of 5 differences over 0.3 eV between those cases, r²SCAN+rVV10 had the right sign in 3, and was off by 0.45 eV (55%) on average. One reference was measured in supercritical CO₂, and one is our slope through two measured rates. No barrier of a metal precursor, or on a nitride, was checked. As a rough test of energies, one molecule's ligand exchanges in r²SCAN+rVV10 released this share of a whole cycle's measured heat, which includes the film's condensation: 72% for Al₂O₃. These checks, and any counts of repeated searches, are from calculations in our DFT code, another code. On our DFT code's structures for 81 cases, VASP's barriers and energies differed from that code's by a mean 0.016 eV in r²SCAN+rVV10 (1.4% of their mean size), by 0.009 eV or less in HSE06-D3(BJ) and RPBE (under 1%), and by 0.031 eV in rev-vdW-DF2 (3%). In the 38 quickest of 64 cases that were repeated whole, r²SCAN+rVV10's values differed by a median 0.013 eV (1%). But three of those searches ended with another path or site, and had values up to fourfold, or 1.5 eV, apart. RPBE has no dispersion term, so can put a state that dispersion binds, as it does a large adsorbed molecule, far too high. The methods' agreement is therefore also counted without it. A value “on a cluster” is a hybrid's on the slab, corrected to the named method on a cluster that is cut from it, and so isn't independent of that hybrid's."}], "members": [{"member": "Al (monomer)", "note": "Its own record lists a doubt.", "r²SCAN+rVV10": -2.74, "HSE06-D3(BJ)": -2.6, "rev-vdW-DF2": -2.52, "RPBE": -1.79}, {"member": "Ga", "r²SCAN+rVV10": -1.81, "HSE06-D3(BJ)": -1.67, "rev-vdW-DF2": -1.67, "RPBE": -0.96}, {"member": "In", "note": "Its own record lists a doubt.", "r²SCAN+rVV10": -1.95, "HSE06-D3(BJ)": -1.81, "rev-vdW-DF2": -1.82, "RPBE": -1.13}], "agreement": {"margin": 0.03, "all methods but RPBE": {"on_each_member's_sign": {"agree": 3, "disagree": 0}, "on_each_pair's_order": {"agree": 3, "disagree": 0}}, "all methods": {"on_each_member's_sign": {"agree": 3, "disagree": 0}, "on_each_pair's_order": {"agree": 3, "disagree": 0}}, "HSE06-D3(BJ) against r²SCAN+rVV10": {"on_each_member's_sign": {"agree": 3, "disagree": 0}, "on_each_pair's_order": {"agree": 3, "disagree": 0}, "mean_difference": 0.14, "mean_absolute_difference_as_percent_of_the_mean_size": 6.5, "mean_absolute_difference_in_changes_between_members_as_percent_of_their_mean_size": 0.0}, "rev-vdW-DF2 against r²SCAN+rVV10": {"on_each_member's_sign": {"agree": 3, "disagree": 0}, "on_each_pair's_order": {"agree": 3, "disagree": 0}, "mean_difference": 0.163, "mean_absolute_difference_as_percent_of_the_mean_size": 7.5, "mean_absolute_difference_in_changes_between_members_as_percent_of_their_mean_size": 9.7}, "RPBE against r²SCAN+rVV10": {"on_each_member's_sign": {"agree": 3, "disagree": 0}, "on_each_pair's_order": {"agree": 3, "disagree": 0}, "mean_difference": 0.873, "mean_absolute_difference_as_percent_of_the_mean_size": 40.3, "mean_absolute_difference_in_changes_between_members_as_percent_of_their_mean_size": 14.0}}}]}